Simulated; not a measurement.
{"formula": "Ag3RhCl2F6", "space_group": "C2/m", "property": "magnetic ground state among collinear orders", "method": {"name": "r²SCAN", "program": "dft", "known_error": "On oxides and halides that come out as metals without a U in our tests, it told rightly whether a magnet has a net moment or is an antiferromagnet in 25 of 44, and gave moments to 32 of 38 that have no magnetic order. Its competing phases and elements may have used any of our builds. Put on one zero, their energies agreed within 0.13 meV per atom in nine of ten, but about one magnetic run in fifty ended in another state."}, "notes": ["The moments are spins alone, and a site's is that within a sphere whose radius is about 0.4 of its atom's shortest bond. That holds only a third to three quarters of a 4d or 5d ion's spin.", "A label such as Ag1 counts that element's sites, in the structure's order.", "Without a U, r²SCAN can turn an insulating oxide or halide with moments into a metal.", "r²SCAN can give a metal moments that are too large, or that the real one lacks, and can choose the wrong order."], "caution": "Some of these results are doubtful; see the notes after them.", "structure": {"cell": {"a": 12.636, "b": 6.502, "c": 4.744, "beta": 91.87}, "sites": [["Ag", "2a", 0, 0, 0], ["Ag", "4f", 0.25, 0.25, 0.5], ["Rh", "2d", 0, 0.5, 0.5], ["Cl", "4i", 0.1856, 0, 0.8405], ["F", "4i", 0.3744, 0, 0.268], ["F", "8j", 0.0687, 0.2847, 0.2909]], "relaxed_in": "r²SCAN", "starting_structure": "a calculated one from the Alexandria database"}, "values": {"magnetic_order": "ferromagnetic", "kind_of_order_is_decided_in_this_method": true, "net_moment_μB_per_formula_unit": 1.62, "magnetisation_T": 0.097, "site_moments_μB": {"Ag1": 0.11, "Ag2": 0.16, "Rh": 0.46, "Cl": 0.1, "F1": 0.08, "F2": 0.05}, "spin_polarisation_at_fermi_level_percent": -48, "list_of_orders": [{"order": "parallel spins", "energy_meV_per_magnetic_atom": 0}, {"order": "spins opposed in all of the Ag2–Ag2 pairs at 4.74 Å, all of the Rh–Rh pairs at 4.74 Å and half at 7.11 Å (0.2 μB on only half of the Ag)", "energy_meV_per_magnetic_atom": 16.2}, {"order": "spins opposed in all of the Ag2–Ag2 pairs at 4.74 Å, all of the Rh–Rh pairs at 4.74 Å and none at 7.11 Å", "energy_meV_per_magnetic_atom": 17.2}]}, "ground_state": {"method": "r²SCAN", "program": "dft", "energy_above_hull_meV_per_atom": 0}, "notes_on_the_results": {"notes": ["By their coarse meshes of k-points, the list's energies can be several meV off.", "The polarisation is averaged over about 0.1 eV, and is negative since it favours the minority spin.", "This is the lowest state found from 14 collinear starts. The list's distances and energies, per Rh, are from rougher runs with fewer k-points, on the structure relaxed from parallel spins. With the two compared states relaxed and with the full k-points, the best other state lies 12.5 meV per Rh higher. The list leaves out further states, from +21 up.", "The ground state leaves out spin–orbit coupling, which is strong on Rh, and can change or remove the moments, and with them the order and any gap."]}}